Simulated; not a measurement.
{"formula": "BeZnSn2As4", "space_group": "I-4", "property": "point defect", "of": {"defect": "Sn vacancy", "site": ["Sn", "2b", 0, 0, 0.5]}, "method": {"name": "r²SCAN supercell at one k-point, searched from several starting structures in PBEsol, corrected for its size, and set against HSE06's band edges", "program": "VASP 6.6.1, with our DFT code for the band edges and the permittivity, and pydefect 0.10.1 for the correction", "known_error": "This sort of defect wasn't checked systematically, but donors' levels deeper than 0.1 eV were 0.4 eV from measured ones on average, and anion vacancies' 0.6 eV; formation energies were 0.5 eV off for Schottky and Frenkel pairs, nearly all in halides, and a like calculation of neutral oxygen vacancies was 0.8 eV off."}, "notes": ["At a charge of −2 or above, the vacancy's holes can bond the anions around it in many ways. So further starting structures brought those anions together, or moved one towards the empty site. The most promising new structures, if any, were also relaxed in r²SCAN, and count where it finds them clearly lower. A still lower one isn't ruled out.", "The remaining notes are on the crystal's structure and ground state.", "With spin–orbit coupling a gap in r²SCAN is usually too narrow, so it needn't be nearer the real one than the gap without."], "caution": "Some of these results are doubtful; see the notes after them.", "structure": {"cell": {"a": 5.73, "c": 11.554}, "sites": [["Be", "2a", 0, 0, 0], ["Zn", "2c", 0, 0.5, 0.25], ["Sn", "2b", 0, 0, 0.5], ["Sn", "2d", 0, 0.5, 0.75], ["As", "8g", 0.2119, 0.2362, 0.1197]], "relaxed_in": "r²SCAN", "starting_structure": "a calculated one from the Open Quantum Materials Database"}, "values": {"host_band_gap_eV": 1.15, "stable_charges": [0], "further_charges_may_be_stable": true, "transition_levels": [], "formation_energy_with_fermi_level_at_valence_band_top_eV": {"+2": 2.03, "+1": 1.85, "0": 1.81, "-1": 3.25, "-2": 4.43, "-3": 5.29, "-4": 6.51}, "formation_energy_with_fermi_level_in_mid_gap_eV": 1.81, "growth_for_these_energies": {"favours_the_defect": "most", "chemical_potentials_from_elements_at_0_K_eV": {"Sn": -0.29}, "in_equilibrium_with": ["the phases into which the crystal would decompose, in its place", "solid BeSnAs₂ from the Materials Project", "solid BeAs₂ (structure by analogy)"]}, "opposite_growth": {"chemical_potentials_from_elements_at_0_K_eV": {"Sn": 0.0}, "in_equilibrium_with": ["the phases into which the crystal would decompose, in its place", "elemental Sn"], "adds_to_formation_energy_eV": 0.29}}, "ground_state": {"method": "r²SCAN", "program": "our DFT code", "energy_above_hull_meV_per_atom": 5, "magnetic_order": "none"}, "notes_on_the_results": {"notes": ["Charges from +2 to −4 were calculated, in a supercell of 48 atoms whose images lie 10.7 Å apart. There, at one mean-value k-point, away from Γ, VASP relaxed 47 defect structures with PBEsol, and then, with r²SCAN, the best at each charge that the defect held. A relaxation stops, often at its first step in the second functional, once it is predicted to gain under 4 meV more in the first or 8 meV in the second, and that gain is counted. One that runs out of steps may have up to 50 meV left. The size correction (after Kumagai and Oba) uses a static permittivity of 14.3 to 14.4 by axis. Of two sites it is on the one that is lowest at a charge of −4, by 0.20 eV in PBEsol. Its other charges were started only there, and on another site its levels may differ.", "Aligned by the mean electrostatic potential, HSE06's valence-band top lies 0.19 eV below r²SCAN's, and its conduction-band bottom 0.17 eV above r²SCAN's, whose gap is 0.79 eV with the supercell's settings. These values leave out spin–orbit coupling, which narrows the ground state's gap by 0.11 eV. Unless it is said below, a deep level stays put while those edges move, so its depth changes by that edge's shift.", "The defect is neutral at every Fermi level, with no level in the gap. No positive state was found to be stable in the gap (though the crossing (+1/0) lies only 0.05 eV inside the valence band). No negative state was found to be stable in the gap (though the crossing (0/−3) lies only 0.01 eV inside the conduction band).", "At a charge of 0, one As atom nearby moves 2.6 Å, into the empty site, and then has 3 As at 2.50 to 2.54 Å.", "At a charge of −4 it or the atoms near it can rearrange, but the best such structure that was found misses being stable by 0.10 eV where it comes nearest: its 4 nearest As (at first 2.63 Å away) move about 0.25 Å inwards.", "These energies put the crystal 5 meV per atom above its competing phases of other formulas, which is within the functional's error, so it is taken as level with them, which narrows the chemical potentials' range or fixes them.", "With the Fermi level at the conduction-band bottom, Zn on Sn's site and a distant vacancy of Zn together cost 1.8 eV less, so there this vacancy may turn into such a pair.", "At a charge of −1, where it isn't stable, the last carriers may be the band's own, which only so small a cell holds near the defect. The size correction reaches 3.3 eV, so the energy at a charge of −3 and −4 is less sure. At a charge of 0 it has in effect become As on Sn's site beside a vacancy of As. No barrier to that change was calculated, so a plain vacancy may persist, with other levels. Only the nearest neighbours are listed, so longer bonds may be left out.", "The remaining notes are on the crystal's structure and ground state.", "At its size, the gap in r²SCAN is typically 20 to 40% too narrow, by our tests, and can be under half the real one."]}, "run_times": {"this_property": ["Our DFT code, r²SCAN single point (8 atoms, 4×4×4 k-mesh): 10 s on 4 vCPUs (Intel Xeon Platinum 8488C).", "Our DFT code, HSE06 single point with band energies (8 atoms, 75 k-points, bands at 2 k-points): 56 s on 16 vCPUs (AMD EPYC).", "Our DFT code, r²SCAN single point with band energies (8 atoms, 5×5×5 k-mesh, bands at 4 k-points): 11 s on 4 vCPUs (Intel Xeon Platinum 8488C).", "Our DFT code, r²SCAN DFPT Γ-point phonons, permittivity and Born charges with their ground state (8 atoms, 200 k-points, further k-points of its own for the field's response): 5.3 min on 4 vCPUs (Intel Xeon 6975P-C).", "pydefect, finite-size charge corrections, 45 runs: 2 to 3 s each on 4 vCPUs, summing to 99 s.", "Its runs, timed or not, include those on the perfect crystal, and any on an element, but not those behind its hull of competing phases."]}}